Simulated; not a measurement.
{"formula": "P4S3I2", "space_group": "P-1", "property": "orbital make-up of the electronic states", "method": {"name": "r²SCAN+rVV10, with Löwdin's projections of the states", "program": "our DFT code", "known_error": "In our tests on 61 crystals, our DFT code and VASP agreed within 0.05 eV on a centre and 1 point on a share nine times in ten, but another choice of orbitals often changes a share by 10 to 60% of itself, and typically moves a centre by 0.1 eV, or by 0.3 for an early metal's d and 0.7 for a metal's p."}, "notes": ["Our DFT code projects the states on free atoms' orbitals, made orthogonal by Löwdin's method, and our own script averages over energy, so counts and shares are approximate.", "A shell's centre is the mean energy of the middle 80% of its filled states, over all its element's atoms, and its marks are the means around their 10% and 90% points. Its count includes its share of the bonds, so a formally empty shell has one too.", "Energies are from the valence-band top, and states are counted down to −17 eV. A shell may have gaps between its marks, so its centre is a mean and needn't be a level. Weight in a distant band can pull a mark far out, and the centre too.", "The shares of the highest filled and the lowest empty state are means over any states that are degenerate with them. Those within 0.3 eV can differ, since a flatter band nearby can outweigh that state.", "The rest of the states lies in shells that aren't named, such as most elements' outer s, or in no orbital, as between the atoms.", "These states are calculated without spin–orbit coupling, which would split I 5p.", "The remaining notes are on the crystal's structure and ground state.", "In a crystal of molecules, the gap in r²SCAN+rVV10 was typically 35 to 45% narrower than by G₀W₀ in our tests."], "structure": {"cell": {"a": 7.287, "b": 7.345, "c": 19.516, "alpha": 94.7, "beta": 90.34, "gamma": 90.75}, "sites": [["P", "2i", 0.0087, 0.3967, 0.3807], ["P", "2i", 0.0601, 0.9401, 0.3995], ["P", "2i", 0.0679, 0.4814, 0.8816], ["P", "2i", 0.1044, 0.2767, 0.9578], ["P", "2i", 0.1894, 0.9933, 0.6589], ["P", "2i", 0.2142, 0.6182, 0.5433], ["P", "2i", 0.4493, 0.2864, 0.8403], ["P", "2i", 0.4662, 0.4494, 0.1048], ["S", "2i", 0.1026, 0.7591, 0.705], ["S", "2i", 0.1701, 0.2027, 0.4298], ["S", "2i", 0.1994, 0.3537, 0.7955], ["S", "2i", 0.2781, 0.6585, 0.9279], ["S", "2i", 0.3256, 0.8839, 0.5683], ["S", "2i", 0.3665, 0.1695, 0.9321], ["I", "2i", 0.1099, 0.9572, 0.0991], ["I", "2i", 0.2551, 0.8441, 0.298], ["I", "2i", 0.3971, 0.2834, 0.2084], ["I", "2i", 0.4327, 0.4185, 0.6]], "relaxed_in": "r²SCAN+rVV10", "starting_structure": "a measured one from the Crystallography Open Database"}, "values": {"filled_shells": {"P 3p": {"electrons_per_atom": 3.1, "centre_eV": null, "lower_mark_eV": null, "upper_mark_eV": -0.8}, "S 3p": {"electrons_per_atom": 4.3, "centre_eV": null, "lower_mark_eV": null, "upper_mark_eV": -0.9}, "I 5p": {"electrons_per_atom": 5.1, "centre_eV": -1.81, "lower_mark_eV": -4.5, "upper_mark_eV": -0.6}}, "shares_within_0.3_eV_of_the_valence_band_top_percent": {"P 3p": 50, "I 5p": 22, "S 3p": 22, "the rest": 6}, "shares_within_0.3_eV_of_the_conduction_band_bottom_percent": {"P 3p": 39, "I 5p": 30, "S 3p": 12, "the rest": 19}, "shares_of_the_highest_filled_state_percent": {"P 3p": 53, "I 5p": 21, "S 3p": 20, "the rest": 5}, "shares_of_the_lowest_empty_state_percent": {"P 3p": 38, "I 5p": 26, "S 3p": 15, "the rest": 21}}, "ground_state": {"method": "r²SCAN+rVV10", "program": "our DFT code", "energy_above_hull_meV_per_atom": 0, "magnetic_order": "none"}, "notes_on_the_results": {"notes": ["Part of P 3p lies far down, among the s bands, which pull its lower mark down to −11.5 eV, and can pull its centre too, which comes out at −4.10 eV, so neither is given as a value.", "Part of S 3p lies far down, among the s bands, which pull its lower mark down to −8.1 eV, and can pull its centre too, which comes out at −3.25 eV, so neither is given as a value.", "The remaining notes are on the crystal's structure and ground state.", "An estimate puts this formula's other structure higher. It rests on a stored DFT result in our DFT code's r²SCAN+D4, shifted by a fit to the scale of our DFT code's r²SCAN+rVV10. Only the shift depends on a structure that a learned potential relaxed."]}, "run_times": {"this_property": ["Our DFT code, r²SCAN+rVV10 single point with density of states (36 atoms, 48 k-points, 192-point k-mesh for the density of states): 4.7 min on 16 vCPUs (Intel Xeon)."]}}